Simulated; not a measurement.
{"formula": "Sc2PtAu", "space_group": "Fm-3m", "property": "orbital make-up of the electronic states", "method": {"name": "r²SCAN, with Löwdin's projections of the states", "program": "our DFT code", "known_error": "In our tests on 61 crystals, our DFT code and VASP agreed within 0.05 eV on a centre and 1 point on a share nine times in ten, but another choice of orbitals often changes a share by 10 to 60% of itself, and typically moves a centre by 0.1 eV, or by 0.3 for an early metal's d and 0.7 for a metal's p."}, "notes": ["Our DFT code projects the states on free atoms' orbitals, made orthogonal by Löwdin's method, and our own script averages over energy, so counts and shares are approximate.", "A shell's centre is the mean energy of the middle 80% of its filled states, over all its element's atoms, and its marks are the means around their 10% and 90% points. Its count includes its share of the bonds, so a formally empty shell has one too.", "Energies are from the Fermi level, and states are counted down to −12 eV, or −17 for Sc 3d. A shell may have gaps between its marks, so its centre is a mean and needn't be a level. Weight in a distant band can pull a mark far out, and the centre too.", "Densities of states are of both spins, and are converged to about 5%, except beside narrow peaks and in dips. Those at the Fermi level are averaged over about 0.1 eV, so beside a steep edge they take in its tail.", "The rest of the states lies in shells that aren't named, such as most elements' outer s, or in no orbital, as between the atoms. Most metals' empty p shells aren't projected on, so their neighbours' counts and shares take in part of that weight.", "The d shell of Sc is wide enough to take in part of the neighbours' states, so its weight in the filled states and at the Fermi level can be too high.", "These states are calculated without spin–orbit coupling, which would split Au 5d and Pt 5d."], "caution": "The crystal's structure or ground state is in some doubt; see the notes after the results.", "values": {"filled_shells": {"Sc 3d": {"electrons_per_atom": 1.8, "centre_eV": -2.75, "lower_mark_eV": -5.7, "upper_mark_eV": -0.3}, "Pt 5d": {"electrons_per_atom": 9.0, "centre_eV": -3.61, "lower_mark_eV": -4.9, "upper_mark_eV": -2.5}, "Au 5d": {"electrons_per_atom": 9.6, "centre_eV": -5.41, "lower_mark_eV": -5.9, "upper_mark_eV": -3.9}}, "states_at_the_fermi_level_per_eV_per_atom": 0.61, "mean_states_per_eV_per_atom_in_ranges_from_the_fermi_level": {"−1.5 to 0 eV": 0.47, "−0.3 to 0 eV": 0.6, "0 to 0.3 eV": 0.64, "0 to 1.5 eV": 1.12}, "shares_at_the_fermi_level_percent": {"Sc 3d": 55, "Pt 5d": 10, "Au 5d": 5, "the rest": 31}, "states_at_the_fermi_level_per_eV_per_atom_of_its_element": {"Sc 3d": 0.66, "Pt 5d": 0.24, "Au 5d": 0.11}}, "structure": {"cell": {"a": 6.666}, "sites": [["Sc", "8c", 0.25, 0.25, 0.25], ["Pt", "4a", 0, 0, 0], ["Au", "4b", 0.5, 0.5, 0.5]], "relaxed_in": "r²SCAN", "starting_structure": "a calculated one from the Alexandria database"}, "ground_state": {"method": "r²SCAN", "program": "our DFT code", "energy_above_hull_meV_per_atom": 18, "magnetic_order": "none"}, "notes_on_the_results": {"notes": ["Within 1.5 eV of the Fermi level the density of states, per eV and atom and averaged over about 0.1 eV, is highest (1.61) at +1.25 eV. Within 1.5 eV of the Fermi level it is lowest (0.22) at the lower end of that range.", "The remaining notes are on the crystal's structure and ground state.", "Another structure of this formula, one built by analogy with a form of Er₂PtAu, in space group Pmc2_1, lies 10 meV per atom below the crystal."]}, "run_times": {"this_property": ["Our DFT code, r²SCAN single point with density of states (4 atoms, 9×9×9 k-mesh, 17×17×17 k-mesh for the density of states): 15 s on 4 vCPUs (Intel Xeon)."]}}